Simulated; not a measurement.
{"formula": "Mn(SO4)F", "space_group": "C2/c", "property": "Bader charges", "method": {"name": "r²SCAN+U (U = 1.7 eV on Mn), with Bader's analysis of the density", "program": "our DFT code", "known_error": "In our tests on over 100 crystals, our DFT code's and VASP's mean charges of an element differed by 0.01 e in the median, and by about 0.3 e at most, in perchlorates, where our DFT code's match a calculation with all the electrons."}, "notes": ["Sites are numbered by element in the order of the structure's list, and are given only where an element's atoms differ by 0.05 e or more.", "A Bader charge is not an oxidation state: in a salt it's usually smaller, and in an alloy it also counts how the atoms share the space.", "Our own script averages the atoms' charges, and gives any maximum of the density on a bond between two like atoms of a non-metal or metalloid to those atoms.", "The remaining notes are on the crystal's structure and ground state.", "In our tests on oxides, the gap in r²SCAN with a U missed measured ones by 0.5 eV on average, and was about as often too wide as too narrow.", "r²SCAN+U can choose the wrong magnetic order, or give one to a crystal that really has none."], "caution": "The crystal's structure or ground state is in some doubt; see the notes after the results.", "values": {"mean_charges_e": {"Mn": 2.03, "S": 4.11, "O": -1.36, "F": -0.7}, "charges_of_unlike_sites_e": {"O1": -1.32, "O2": -1.4}, "mean_basin_volumes_Å3": {"Mn": 7.7, "S": 3.4, "O": 14.4, "F": 13.8}}, "structure": {"cell": {"a": 7.156, "b": 7.35, "c": 7.096, "beta": 117.62}, "sites": [["Mn", "4c", 0.25, 0.25, 0], ["S", "4e", 0, 0.1359, 0.25], ["O", "8f", 0.1, 0.2652, 0.1608], ["O", "8f", 0.1603, 0.0266, 0.4196], ["F", "4e", 0, 0.6753, 0.25]], "relaxed_in": "r²SCAN+U (U = 1.7 eV on Mn)", "starting_structure": "a calculated one, made by putting other elements into a structure from the Materials Project or the Crystallography Open Database and relaxing it with the learned potential PET-OMat"}, "ground_state": {"method": "r²SCAN+U", "program": "our DFT code", "energy_above_hull_meV_per_atom": 16, "magnetic_order": "antiferromagnetic"}, "notes_on_the_results": {"notes": ["The remaining notes are on the crystal's structure and ground state.", "The crystal lies 16 meV per atom above another structure of this formula, one built by analogy with a form of FeSO₄F, in space group P-1.", "In rougher runs, whose k-points may differ, another magnetic order has nearly the lowest one's energy, and a gap in r²SCAN+U that is about 0.4 eV wider."]}, "run_times": {"this_property": ["Our DFT code, r²SCAN+U single point with Bader charges (28 atoms, 256 k-points, spin-polarised): 56 s on 16 vCPUs (AMD EPYC)."]}}